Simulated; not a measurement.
{"film": "amorphous In–Ga–Zn oxide (In:Ga:Zn = 1:1:2)", "defect": "one N in place of an O", "series": "N atoms in place of O in amorphous In–Ga–Zn oxide (In:Ga:Zn = 1:1:2), from site to site", "method": "Plane-wave PAW DFT in our DFT code, at the one k-point (¼, ¼, ¼) and at the film's own fixed lattice. r²SCAN found the structures, with the middle of a smooth cutoff at 330 eV in the searches and then at 540 eV. HSE06, DD-PBE0 and HISS are single points at those structures, at 510 eV. DD-PBE0 has 1/ε∞ = 0.28 of exact exchange, by the film's calculated ε∞, and HISS is a double range-separated hybrid. An even number of electrons was relaxed without spin, and then tested for a lower magnetic state in r²SCAN, but not in the hybrids. \"HSE06, relaxed\" is no single point, but has each structure converged again in HSE06. At each charge DFT relaxed starting structures about the site. Where a first round of those gave a form of the wanted sort, with an even number of electrons, a learned potential proposed more. The lowest form of that sort was taken, which needn't be the lowest in the cell. Where hops were searched, it then settled, step by step, into any lower minimum that it reaches with its charge kept, either over less than 0.2 eV or, if that minimum is no hop away, by a way no higher than its lowest hop. The film wasn't annealed about it. At −1 it's the ion N³⁻ at the chosen O's site, or within 2.5 Å of it. At 0 that N has one hole, and at +1 it's bonded to a neighbouring O, wherever the two then lie. A lone N with two holes, or one that is bonded to several O, wasn't searched. A single hole counts as trapped if two atoms have at least 0.45 of its spin in r²SCAN, by Hirshfeld's moments. r²SCAN tends to spread a hole, and to distort the film too little about it. It may find none where a hybrid would, and the hybrids' single points may bind one too weakly. That, or a missed form, would make the correlation energy U too low. A formation energy has the Fermi level at the same method's conduction edge, counts N from ½N₂ and O from ½O₂ at rest, and has Kumagai and Oba's correction for a charge's images. A level (q/q′) is the Fermi level at which those charges' lowest forms tie. Unless they say otherwise, levels are counted from the same method's conduction edge in the perfect cell, with its atoms at rest, so a positive one is in the band. The valence edge is that cell's highest filled level, and a level under it means that the holes would rather be in the band. Two charges' forms may lie at different places, and what is calculated from both then includes the energy of that move. The edges are from a 2×2×2 mesh through Γ. Electrons that spread over more than a quarter of the atoms are the band's, and give no value. Atoms' charges and spins, lengths and harmonic wavenumbers are r²SCAN's, the last with all but the defect's own atoms held. A free energy adds the ideal gases, those atoms' modes and an O₂'s spin states, less the chosen O's three modes for each O of the film that those atoms include or replace, and no other change in the film's vibrations or edges. To see whether the glass itself had relaxed, each of r²SCAN's forms was undone and relaxed, which can miss a gain. A form one hop away wasn't, and may include one. It's the end of a hop that was recorded, and others may end lower. In, Ga and Zn count as bonded to O, F or N within 2.65, 2.35 and 2.5 Å, and to Cl within 0.35 more. Two anions are bonded within 2.1 Å, or 2.3 with Cl. A metal's count of O leaves out an added O₂. Its bond to O is broken or made if it passes that length by 0.15 Å on both sides. Coordinates are in Å from the middle of the defect's anions, or from the O that has most of a lone hole, as are a form's distances to the chosen site and to other forms. The film's change leaves out any atom that is added or taken out, with its bonds.", "film's_making": "The film is modelled by 8 cubic, periodic and stoichiometric cells of 162 atoms, with no surface and no hydrogen of their own. A learned potential cooled each from a melt, at 30 K/ps from 1,900 to 700 K, at no pressure. Most compositions were cooled more slowly, but those like this one then tend to crystallise. r²SCAN relaxed the cells to zero pressure, though a cube keeps a shear stress of about 1 GPa, and aged them: it put a vacancy (neutral, and +2) or a proton at each O, or a hydride beside each metal atom, relaxed, undid that and relaxed again, and kept any form that was over 0.04 eV lower with no O–O or metal–metal bond. A wider search can still find lower ones. A sputtered or ALD film isn't made so, and its structure may differ.", "known_errors": "At 30 sites of ten such defects in three compositions, r²SCAN's search was repeated with up to twice the starts and other random shakes. Of their 55 forms, 51 kept their energy within 0.05 eV. The other four differed by 0.3 to 0.5 eV (20 to 35% of r²SCAN's mean gap), two each way, so a search can miss a lower form. In cells four times as large, relaxed again in r²SCAN at the lower cutoff and with no new search, 55 formation energies moved by 0.13 eV, and 39 levels by 0.12 (root mean squares; both about 9% of that gap). Those of charged added O, of two holes and of two trapped electrons moved by up to 0.5. At the same structures, 16 r²SCAN levels differed in VASP by 0.04 eV, and 47 formation energies by 0.08 (root mean squares; 3 and 6% of that gap). From each method's conduction edge, 27 two-electron levels of added O, and of N, F or Cl in an O's place, lay on average 0.60 eV higher in r²SCAN than in the RPA with G₀W₀'s edge, and 0.42 higher in HSE06 (20 and 14% of G₀W₀'s gap). DD-PBE0's and HISS's differed from the RPA's by 2 and 4% of it (root mean squares).", "lab_check": "No energy or level of this defect in an amorphous film was compared with a measurement, so those and their trends with composition are unchecked. In crystals, the enthalpies of making Zn₃N₂, GaN and InN from their metals' oxides and N₂, with O₂ given off, were compared with measured ones, at 298 K and with r²SCAN's harmonic modes. HSE06's were 8% too low (0.39 eV for each N; a root mean square), which misses our bar of 0.2 eV, DD-PBE0's 8%, r²SCAN's 6% and HISS's 3%. HSE06's changes between metals were off by 22% of the measured changes, within our bar of 50%. In crystalline ZnO, the (0/−1) level's depth under the conduction edge was compared with a measured optical threshold. HSE06's was 45% too shallow (0.95 eV), which misses our bar of 0.3 eV, r²SCAN's 72%, DD-PBE0's 30% and HISS's 27%, though a threshold can overstate a level's depth. There HSE06 puts most of the neutral form's hole on N, as is observed. The level's change between oxides is unchecked. HSE06's gap of amorphous InGaZnO₄ is 21% under measured ones, and DD-PBE0's and HISS's are 8 to 9% over.", "cell": {"atoms": "In18 Ga18 Zn36 O90", "side_Å": 12.83, "film's_density_g/cm³": 5.67}, "site": "cell 5, site 159 (Ga2Zn), an O that was chosen at random, apart from its cell's others", "that_O_in_the_perfect_film": {"its_metals_(and_how_many_O_each_has)": "Ga at 1.80 Å (4 O), Ga at 1.88 Å (4 O), Zn at 1.96 Å (4 O)", "Bader_charge_e": -1.29, "electron's_potential_energy_over_the_mean_at_O_eV": -0.2, "atoms_within_3.5_Å_of_it_xyz": "O 0.00 0.00 0.00; Ga 1.49 -0.14 1.01; Ga -1.45 0.69 0.98; Zn -0.14 -1.48 -1.28; O -2.20 -0.86 1.52; O 0.17 2.82 -0.75; O 2.28 -1.76 0.64; O -2.48 1.73 -0.15; O 1.18 0.11 2.83; O 2.80 1.17 0.93; O -1.80 -1.34 -2.27; O -0.14 -3.25 -0.30; O -1.19 1.76 2.52; O 2.36 1.01 -2.12; O 1.28 -1.63 -2.71; Zn 0.84 2.25 -2.46"}, "cell's_gap_eV": {"r²SCAN": 1.43, "HSE06": 2.56, "DD-PBE0": 3.55, "HISS": 3.47, "HSE06, relaxed": 2.6}, "calculated_static_permittivity_in_the_correction": 11.5, "charges": [{"charge": "+1", "starting_structures": "33", "it_is": "N bonded to an O", "bonds": ["O–N at 1.536 Å"], "its_anions": [{"atom": "O", "its_metals_(and_how_many_O_each_has)": "Zn at 2.03 Å (4 O), In at 2.46 Å (5 O)", "Bader_charge_e": -0.87}, {"atom": "N", "its_metals_(and_how_many_O_each_has)": "Ga at 1.92 Å (3 O), Ga at 1.95 Å (3 O), Zn at 2.17 Å (3 O)", "Bader_charge_e": -0.92}], "from_the_chosen_site_Å": 1.45, "film's_change": {"furthest_move": "O by 0.75 Å", "move_over_0.5_Å": "1 O"}, "atoms_within_3.5_Å_xyz": "O 0.10 0.71 -0.28; N -0.10 -0.71 0.28; Ga -1.63 -0.54 1.47; Ga 1.36 -1.30 1.39; Zn 0.83 0.72 -2.17; Zn -0.27 -2.54 -0.88; O -2.76 0.50 0.42; Zn -1.92 2.16 -0.02; O 2.36 -0.43 -1.73; O 2.75 -0.08 1.36; In 1.42 2.74 0.10; O -1.36 0.44 3.05; O -0.52 -0.01 -3.38", "its_own_atoms'_wavenumbers_cm⁻¹": [726, 641, 504, 409, 291, 259], "formation_energy_eV": {"r²SCAN": 5.48, "HSE06": 5.81, "DD-PBE0": 6.31, "HISS": 6.61, "HSE06, relaxed": 5.8}, "of_which_the_images'_correction_in_r²SCAN_eV": 0.14, "to_add_for_a_free_energy_eV": {"against": "1 bar of N₂ and 0.2 bar of O₂", "100 °C": -0.09}}, {"charge": "0", "starting_structures": "7, of which 1 shared their charge with a band, or had no bond to hold it", "its_anions": [{"atom": "N", "its_metals_(and_how_many_O_each_has)": "Ga at 1.86 Å (3 O), Ga at 1.91 Å (3 O), Zn at 1.95 Å (3 O)", "Bader_charge_e": -1.15, "spin": 0.75}], "atoms_with_at_least_0.1_of_the_hole's_spin": [{"atom": "N", "its_metals_(and_how_many_O_each_has)": "Ga at 1.86 Å (3 O), Ga at 1.91 Å (3 O), Zn at 1.95 Å (3 O)", "Bader_charge_e": -1.15, "spin": 0.75, "is_the_defect's_own_atom": true}], "from_the_chosen_site_Å": 0.07, "film's_change": {"furthest_move": "O by 0.14 Å"}, "atoms_within_3.5_Å_xyz": "N 0.00 0.00 0.00; Ga 1.54 -0.14 1.04; Ga -1.44 0.76 1.01; Zn -0.10 -1.45 -1.31; O -2.14 -0.84 1.53; O 0.21 2.75 -0.73; O 2.36 -1.76 0.72; O -2.52 1.81 -0.07; O 1.23 0.11 2.87; O -1.78 -1.37 -2.31; O 2.86 1.16 0.96; O -0.08 -3.23 -0.29; O 2.40 0.98 -2.10; O -1.16 1.78 2.57; Zn 0.88 2.23 -2.46; O 1.32 -1.65 -2.72", "formation_energy_eV": {"r²SCAN": 4.22, "HSE06": 4.36, "DD-PBE0": 4.37, "HISS": 4.45, "HSE06, relaxed": 4.36}}, {"charge": "−1", "starting_structures": "22", "it_is": "a nitride ion", "its_anions": [{"atom": "N", "its_metals_(and_how_many_O_each_has)": "Ga at 1.85 Å (3 O), Ga at 1.91 Å (3 O), Zn at 1.95 Å (3 O), Zn at 2.01 Å (3 O)", "Bader_charge_e": -1.58}], "from_the_chosen_site_Å": 0.29, "film's_change": {"furthest_move": "Zn by 1.16 Å", "move_over_0.5_Å": "1 Zn and 1 O", "bonds_broken": "1 Zn–O"}, "atoms_within_3.5_Å_xyz": "N 0.00 0.00 0.00; Ga 1.43 -0.27 1.14; Ga -1.42 0.55 1.15; Zn -0.24 -1.64 -1.03; Zn 0.43 1.24 -1.52; O -2.16 -1.00 1.76; O 0.09 2.89 -0.68; O -2.57 1.64 0.14; O 2.29 -1.91 0.90; O 2.37 0.82 -1.86; O 2.81 1.00 1.15; O 1.15 -0.06 3.00; O -1.89 -1.60 -2.09; O 1.22 -1.78 -2.53; O -1.20 1.60 2.75; O -0.15 -3.42 -0.07", "its_own_atoms'_wavenumbers_cm⁻¹": [672, 630, 525], "highest_filled_Kohn–Sham_level,_where_it's_over_the_valence_edge_and_lies_at_the_defect,_from_the_conduction_edge_eV": {"r²SCAN": -0.82, "HSE06": -1.85, "DD-PBE0": -2.82, "HISS": -2.68, "HSE06, relaxed": -1.91}, "formation_energy_eV": {"r²SCAN": 3.64, "HSE06": 3.45, "DD-PBE0": 3.05, "HISS": 3.23, "HSE06, relaxed": 3.42}, "of_which_the_images'_correction_in_r²SCAN_eV": 0.13, "to_add_for_a_free_energy_eV": {"against": "1 bar of N₂ and 0.2 bar of O₂", "100 °C": -0.05}}], "between_the_charges'_forms_in_r²SCAN_Å": {"+1 and 0": 1.4, "+1 and −1": 1.2, "0 and −1": 0.3}, "levels_from_the_conduction_edge_eV": {"(+1/−1)": {"r²SCAN": -0.92, "HSE06": -1.18, "DD-PBE0": -1.63, "HISS": -1.69, "HSE06, relaxed": -1.19}, "(+1/0)": {"r²SCAN": -1.26, "HSE06": -1.44, "DD-PBE0": -1.93, "HISS": -2.16, "HSE06, relaxed": -1.45}, "(0/−1)": {"r²SCAN": -0.58, "HSE06": -0.91, "DD-PBE0": -1.32, "HISS": -1.22, "HSE06, relaxed": -0.94}}, "those_levels_over_the_valence_edge_eV": {"(+1/−1)": {"r²SCAN": 0.5, "HSE06": 1.38, "DD-PBE0": 1.92, "HISS": 1.78, "HSE06, relaxed": 1.41}, "(+1/0)": {"r²SCAN": 0.17, "HSE06": 1.12, "DD-PBE0": 1.61, "HISS": 1.31, "HSE06, relaxed": 1.15}, "(0/−1)": {"r²SCAN": 0.84, "HSE06": 1.65, "DD-PBE0": 2.23, "HISS": 2.25, "HSE06, relaxed": 1.66}}, "correlation_energy_U,_the_second_electron's_level_less_the_first's_eV": {"r²SCAN": 0.68, "HSE06": 0.53, "DD-PBE0": 0.61, "HISS": 0.94, "HSE06, relaxed": 0.51}, "stablest_of_these_charges_at_the_conduction_edge,_before_any_hop": {"r²SCAN": "−1", "HSE06": "−1", "DD-PBE0": "−1", "HISS": "−1", "HSE06, relaxed": "−1"}, "those_methods_agree_on_it": true, "formation_energy_of_this_site's_bare_vacancy,_before_any_settling_elsewhere,_by_charge_eV": {"+2": {"r²SCAN": 3.77, "HSE06": 3.98, "DD-PBE0": 4.85, "HISS": 4.89, "HSE06, relaxed": 4.02}, "0": {"r²SCAN": 3.97, "HSE06": 3.86, "DD-PBE0": 3.93, "HISS": 4.3, "HSE06, relaxed": 3.86}}, "energy_of_filling_it_from_½N₂,_with_electrons_at_the_conduction_edge_eV": {"from charge 0 to −1": {"r²SCAN": -0.33, "HSE06": -0.41, "DD-PBE0": -0.88, "HISS": -1.07, "HSE06, relaxed": -0.44}, "from charge +2 to −1": {"r²SCAN": -0.13, "HSE06": -0.53, "DD-PBE0": -1.8, "HISS": -1.66, "HSE06, relaxed": -0.6}}, "note_on_the_runs": "A run of rough relaxations has up to four, with the time of all and the steps of the longest.", "run_times": ["rough r²SCAN relaxations of a search, in our DFT code, 25 runs (162 atoms): 71 to 1,465 s each on 4 vCPUs (AMD EPYC, Intel Xeon).", "relaxations with a learned potential, and not DFT, 2 runs (162 atoms): 3 to 5 s each on one shared H100.", "r²SCAN relaxation and single point, in our DFT code, 4 runs (162 atoms): 152 to 510 s each on 8 vCPUs (AMD EPYC, Intel Xeon).", "single points in HSE06, DD-PBE0, HISS, with the search for lower states, in our DFT code, 3 runs (162 atoms): 47 to 87 s each on one H100.", "HSE06 relaxation and single point, in our DFT code, 3 runs (162 atoms): 23 to 44 s each on one H100.", "r²SCAN force constants by finite differences, in our DFT code, 3 runs (162 atoms): 264 to 522 s each on 8 vCPUs (AMD EPYC, Intel Xeon).", "the molecule N₂ in each method, with its modes, in our DFT code (2 atoms): 185 s on 8 vCPUs (Intel Xeon).", "the molecule O₂ in each method, in our DFT code (2 atoms): 54 s on one H200.", "rough r²SCAN relaxations of a search, in our DFT code (162 atoms): 54 s on 8 vCPUs (AMD EPYC).", "single points in HSE06, DD-PBE0, HISS, with the search for lower states, in our DFT code (162 atoms): 36 s on one H200.", "HSE06 relaxation and single point, in our DFT code (162 atoms): 22 s on one H200.", "single points in r²SCAN, HSE06, DD-PBE0, HISS, with the search for lower states, in our DFT code (162 atoms): 134 s on one H200.", "single points in HSE06, with the search for lower states, in our DFT code (162 atoms): 33 s on one H200."]}